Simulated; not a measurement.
{"material": "amorphous SiO₂/largely crystalline HfO₂ with an oxide layer of 75% Ta and 25% V", "family": "dipole layers between amorphous silica and largely crystalline hafnia", "design": {"dopant": "Ta", "codopant": "V", "share": 25}, "added_cations_1e14_per_cm2": {"Ta": 5.44, "V": 1.81}, "method": "Learned potentials made this structure. NEP89 quenched the two films, and PET-MAD relaxed them, and then, with every mass set to 25 u, melted the middle of the stack at 5000 K, held it at 3200 K for 4.5 ps, cooled it to 1400 K in 9 ps and then to 100 K, and relaxed it. r²SCAN at 500 eV (PAW, Γ point, dipole correction) then relaxed it for up to 12 steps, towards 0.12 eV/Å. Atoms tagged 0 stayed where the potentials put them, and those tagged 2 moved as one body. The undoped stacks' and crystalline oxides' values were calculated beforehand in the DFT code, with the same PAW files. A threshold shift is the vacuum step of a blank, which is the same stack with a layer of HfO₂, less this stack's.", "check_against_measurements": "This method missed its check: for six elements, differences between mean shifts were 0.32 V off, where 0.25 was allowed and predicting no change gives 0.44. That supports a large change's direction, and not its size. The other quantities are unchecked. No measured shift was compared for V.", "limits": "There is no silicon channel, gate metal or fixed charge, and the layer was put at the interface by hand. The potentials have no explicit long-range electrostatics. PET-MAD's energies favour large dipoles more than r²SCAN's do, so it probably exaggerates differences between layers. The slab's free faces can set its gap. The melt's height is fixed by an assumed volume for each oxide, which the added thickness mostly repeats.", "note": "This is one small glass. Its step scatters from glass to glass by 0.6 to 1.2 V, depending on the layer, so only the mean of many is a prediction. A state's shares are as the DFT code divides it among the atoms, and another division would give other shares.", "zero_of_the_shifts": "The blank only adds HfO₂ to HfO₂, which should shift nothing, yet its vacuum step lies 0.26 ± 0.05 V from that of the stack with no layer, for an unknown cause. So the zero of these shifts is unsure by about that much, and those from the blank were mostly more negative than the measured ones. This layer's mean shift is negative from the blank and positive from the stack with no layer, so the calculation doesn't show which way it moves a threshold.", "threshold_shift_of_all_cells_V": {"mean": -0.199, "standard_error": 0.051, "cells": 126, "mean_from_the_stack_with_no_layer": 0.058}, "r2SCAN": {"vacuum_step_hafnia_less_silica_eV": -1.307, "slab_gap_eV": 2.854, "highest_filled_state_shares": {"O": 0.95, "Si": 0.0, "Hf": 0.05, "Ta": 0.0, "V": 0.0}, "lowest_empty_state_shares": {"O": 0.28, "Si": 0.0, "Hf": 0.0, "Ta": 0.05, "V": 0.66}, "threshold_shift_V": -0.252, "largest_force_left_eV_per_angstrom": 0.115, "dopants": {"Ta": {"effective_coordination_number": 5.16, "oxygen_bond_angstrom": 1.95, "share_of_its_oxygens_on_Si": 0.16, "share_of_its_oxygens_on_Hf": 0.44}, "V": {"effective_coordination_number": 3.85, "oxygen_bond_angstrom": 1.699, "share_of_its_oxygens_on_Si": 0.25, "share_of_its_oxygens_on_Hf": 0.0}}, "Si_O_Si_bridges": 45, "oxygens_on_one_Si": 6, "O_O_bonds": 0}, "structure_from_the_learned_potentials": {"cell_angstrom": [10.5, 10.5, 30.0], "elements": "O O Si O O O O Si Si O O Si O O O Si O O Si Si Si O O Si O O O Si O O Si Si O O O O O Si Si O O O Si Si O O Si O O Si O O O O O O O O O Si O Si Si O O O O Si Si O O Si O Hf O Hf O Hf Hf O O Hf Hf O O O O Hf O O O O O O O Hf O Hf O Hf O Hf O O Hf O O Hf O O O Hf O Hf O O O O O Hf O O O Hf O O O O Hf Hf O Hf Hf Hf O O O Hf O O O O O Hf O Ta O Ta O O O O Ta O O V O O Ta O O Ta O O O O Ta O O O O V", "tags": "0111010001010011100100100000110011000100101011101110101000011010111101111122111211212222112221121111121221112222222211111211121212211212222112221111111111111111111111111111", "positions_angstrom": [[2.293, 9.936, 7.288], [7.81, 0.495, 10.098], [3.886, 7.068, 11.154], [2.802, 6.048, 10.467], [10.026, 10.475, 7.493], [9.719, 7.276, 12.207], [7.614, 9.796, 6.184], [3.198, 8.731, 6.694], [0.568, 2.601, 8.761], [2.183, 2.404, 13.353], [9.346, 1.275, 5.396], [3.897, 10.056, 11.301], [1.461, 1.271, 8.769], [9.196, 4.045, 5.528], [6.803, 4.542, 10.555], [6.609, 6.033, 9.88], [8.012, 6.819, 10.184], [6.15, 9.936, 8.34], [1.002, 10.329, 8.188], [7.797, 4.028, 11.771], [3.392, 6.002, 7.57], [3.493, 7.612, 7.846], [7.171, 4.209, 13.259], [0.441, 7.893, 5.893], [5.853, 1.203, 6.378], [0.282, 7.858, 7.535], [1.754, 5.787, 7.636], [6.083, 5.442, 6.835], [9.172, 4.872, 11.533], [5.109, 0.325, 10.562], [0.398, 6.431, 8.345], [9.341, 2.633, 6.317], [4.806, 9.962, 19.081], [3.33, 3.634, 11.181], [2.081, 8.043, 5.621], [0.166, 2.857, 7.219], [4.703, 9.292, 6.212], [2.866, 4.509, 9.884], [6.062, 10.117, 6.723], [10.09, 9.16, 5.312], [4.561, 3.624, 13.486], [6.029, 2.026, 8.839], [2.755, 6.415, 13.915], [9.2, 10.286, 6.088], [0.845, 9.511, 9.61], [1.472, 3.806, 9.406], [0.993, 10.202, 11.083], [9.614, 5.577, 7.75], [10.207, 0.674, 11.343], [3.113, 3.654, 12.805], [9.684, 2.442, 9.57], [6.267, 6.156, 8.278], [4.442, 9.871, 12.813], [4.55, 5.86, 6.369], [2.49, 0.37, 11.222], [10.116, 6.56, 5.381], [7.469, 5.895, 6.062], [5.995, 3.833, 6.839], [8.076, 2.392, 7.297], [6.292, 0.562, 9.506], [3.6, 8.588, 10.687], [9.087, 5.544, 6.173], [8.973, 1.49, 10.668], [3.85, 4.76, 8.54], [0.976, 9.156, 12.306], [1.354, 7.223, 13.954], [5.387, 6.712, 10.684], [0.211, 8.064, 13.201], [6.465, 2.39, 7.321], [8.18, 2.461, 11.681], [0.156, 6.485, 9.921], [9.382, 6.363, 10.941], [1.097, 2.224, 18.956], [8.139, 0.893, 20.572], [4.677, 0.593, 22.678], [8.169, 1.855, 24.257], [6.361, 1.962, 20.612], [1.274, 6.257, 20.498], [2.73, 3.52, 19.284], [6.415, 3.006, 24.686], [9.977, 7.246, 20.734], [6.517, 8.835, 19.331], [9.916, 4.44, 23.155], [9.89, 2.034, 20.872], [4.677, 5.843, 22.673], [9.922, 0.564, 24.632], [1.166, 0.598, 22.674], [4.671, 7.102, 24.255], [9.906, 1.75, 17.103], [8.326, 4.79, 19.039], [9.925, 8.256, 24.684], [8.173, 8.571, 22.871], [4.674, 8.57, 22.866], [5.736, 5.44, 18.452], [4.29, 7.611, 17.918], [4.67, 1.855, 24.258], [6.616, 4.738, 21.014], [4.734, 5.803, 20.514], [8.074, 10.217, 18.885], [6.552, 3.605, 19.22], [8.289, 2.338, 18.942], [1.167, 1.856, 24.256], [10.278, 9.496, 17.22], [1.166, 3.322, 22.865], [1.169, 7.106, 24.251], [2.926, 9.97, 20.905], [6.24, 7.246, 20.543], [9.947, 3.543, 19.47], [6.426, 0.565, 24.629], [4.669, 3.317, 22.863], [2.919, 5.813, 24.617], [9.922, 9.692, 23.158], [8.165, 5.848, 22.674], [2.918, 4.436, 23.152], [8.167, 3.321, 22.867], [1.161, 5.846, 22.671], [4.648, 3.813, 19.868], [1.028, 4.804, 19.106], [8.207, 7.671, 19.028], [9.931, 8.754, 19.237], [2.784, 4.806, 21.002], [2.92, 8.253, 24.683], [2.834, 2.071, 20.952], [4.533, 0.973, 20.535], [9.872, 4.731, 21.074], [6.42, 5.813, 24.63], [3.215, 7.206, 20.372], [6.42, 8.255, 24.688], [2.95, 8.832, 19.032], [6.425, 9.688, 23.16], [8.177, 0.598, 22.676], [1.162, 0.959, 20.661], [8.198, 6.181, 20.516], [6.418, 4.44, 23.157], [6.571, 9.91, 21.017], [9.917, 3.007, 24.684], [2.92, 0.564, 24.625], [8.171, 7.103, 24.259], [2.918, 3.004, 24.682], [5.51, 10.226, 16.227], [9.846, 9.956, 20.95], [1.172, 8.572, 22.861], [9.916, 5.814, 24.627], [2.923, 9.688, 23.158], [6.9, 9.076, 14.019], [5.53, 10.38, 14.276], [8.119, 0.079, 15.888], [4.366, 1.105, 16.978], [5.75, 5.095, 15.721], [3.765, 6.99, 12.768], [1.201, 7.694, 18.952], [2.783, 10.234, 17.299], [4.476, 5.937, 16.994], [1.118, 10.197, 19.106], [3.785, 1.783, 18.682], [2.19, 1.427, 14.824], [9.727, 8.667, 14.334], [4.781, 2.602, 15.951], [6.043, 3.55, 14.696], [7.579, 2.896, 15.885], [7.826, 7.855, 16.25], [0.878, 0.472, 17.24], [3.276, 4.754, 17.698], [6.181, 1.755, 17.861], [2.324, 4.94, 13.372], [0.945, 0.343, 15.144], [7.982, 1.534, 17.05], [6.227, 1.502, 13.956], [3.648, 0.544, 14.899], [3.457, 6.447, 15.368], [2.207, 2.116, 16.378], [8.236, 8.96, 15.193]]}, "structure_after_r2SCAN": {"cell_angstrom": [10.5, 10.5, 30.0], "elements": "O O Si O O O O Si Si O O Si O O O Si O O Si Si Si O O Si O O O Si O O Si Si O O O O O Si Si O O O Si Si O O Si O O Si O O O O O O O O O Si O Si Si O O O O Si Si O O Si O Hf O Hf O Hf Hf O O Hf Hf O O O O Hf O O O O O O O Hf O Hf O Hf O Hf O O Hf O O Hf O O O Hf O Hf O O O O O Hf O O O Hf O O O O Hf Hf O Hf Hf Hf O O O Hf O O O O O Hf O Ta O Ta O O O O Ta O O V O O Ta O O Ta O O O O Ta O O O O V", "tags": "0111010001010011100100100000110011000100101011101110101000011010111101111122111211212222112221121111121221112222222211111211121212211212222112221111111111111111111111111111", "positions_angstrom": [[2.293, 9.936, 7.288], [7.814, 0.472, 10.078], [3.878, 7.105, 11.072], [2.775, 6.096, 10.402], [10.026, 10.475, 7.493], [9.719, 7.162, 12.235], [7.614, 9.796, 6.184], [3.198, 8.731, 6.694], [0.568, 2.601, 8.761], [2.228, 2.446, 13.17], [9.346, 1.275, 5.396], [3.895, 10.068, 11.272], [1.461, 1.271, 8.769], [9.196, 4.045, 5.528], [6.811, 4.513, 10.517], [6.609, 6.013, 9.877], [8.004, 6.801, 10.206], [6.15, 9.936, 8.34], [1.002, 10.329, 8.188], [7.818, 3.997, 11.721], [3.392, 6.002, 7.57], [3.493, 7.612, 7.846], [7.233, 4.24, 13.213], [0.441, 7.893, 5.893], [5.853, 1.203, 6.378], [0.282, 7.858, 7.535], [1.754, 5.787, 7.636], [6.083, 5.442, 6.835], [9.204, 4.802, 11.438], [5.112, 0.357, 10.566], [0.398, 6.431, 8.345], [9.341, 2.633, 6.317], [4.778, 10.334, 18.84], [3.378, 3.713, 11.139], [2.081, 8.043, 5.621], [0.166, 2.857, 7.219], [4.703, 9.292, 6.212], [2.85, 4.542, 9.857], [6.062, 10.117, 6.723], [10.09, 9.16, 5.312], [4.622, 3.661, 13.414], [6.029, 2.026, 8.839], [2.783, 6.5, 13.862], [9.2, 10.286, 6.088], [0.846, 9.493, 9.585], [1.46, 3.816, 9.403], [0.988, 10.167, 11.061], [9.614, 5.577, 7.75], [10.199, 0.626, 11.341], [3.178, 3.725, 12.753], [9.691, 2.414, 9.573], [6.267, 6.156, 8.278], [4.405, 9.874, 12.791], [4.55, 5.86, 6.369], [2.47, 0.354, 11.214], [10.116, 6.56, 5.381], [7.469, 5.895, 6.062], [5.995, 3.833, 6.839], [8.076, 2.392, 7.297], [6.293, 0.564, 9.502], [3.644, 8.625, 10.587], [9.087, 5.544, 6.173], [8.976, 1.456, 10.661], [3.85, 4.76, 8.54], [0.978, 9.054, 12.214], [1.347, 7.229, 13.971], [5.374, 6.681, 10.664], [0.207, 8.018, 13.162], [6.465, 2.39, 7.321], [8.182, 2.426, 11.669], [0.153, 6.5, 9.914], [9.385, 6.319, 10.923], [1.045, 2.613, 18.847], [8.129, 1.085, 20.335], [4.672, 0.86, 22.427], [8.164, 2.121, 24.006], [6.42, 2.211, 20.451], [1.279, 6.515, 20.278], [2.69, 3.792, 19.035], [6.41, 3.272, 24.435], [9.952, 7.478, 20.487], [6.413, 8.986, 19.033], [9.91, 4.707, 22.904], [9.843, 2.283, 20.69], [4.671, 6.109, 22.422], [9.917, 0.831, 24.38], [1.16, 0.865, 22.422], [4.666, 7.369, 24.003], [9.922, 1.577, 16.922], [8.31, 5.018, 18.829], [9.92, 8.522, 24.433], [8.167, 8.837, 22.62], [4.669, 8.836, 22.614], [5.802, 5.596, 18.299], [4.656, 7.913, 17.849], [4.665, 2.122, 24.006], [6.59, 4.96, 20.781], [4.743, 5.975, 20.262], [8.027, 10.45, 18.554], [6.584, 3.771, 18.991], [8.339, 2.536, 18.698], [1.162, 2.122, 24.005], [10.254, 9.296, 16.928], [1.161, 3.589, 22.613], [1.163, 7.372, 24.0], [2.885, 10.262, 20.633], [6.202, 7.448, 20.312], [9.935, 3.809, 19.295], [6.42, 0.831, 24.378], [4.664, 3.583, 22.611], [2.913, 6.08, 24.365], [9.917, 9.959, 22.906], [8.16, 6.115, 22.423], [2.912, 4.702, 22.901], [8.161, 3.588, 22.615], [1.155, 6.112, 22.42], [4.658, 3.875, 19.63], [0.998, 5.128, 18.875], [8.156, 7.92, 18.826], [9.913, 8.943, 19.037], [2.812, 5.06, 20.741], [2.914, 8.519, 24.431], [2.79, 2.362, 20.751], [4.514, 1.39, 20.295], [9.873, 5.011, 20.857], [6.415, 6.08, 24.379], [3.266, 7.444, 20.128], [6.414, 8.521, 24.436], [2.982, 9.102, 18.902], [6.42, 9.955, 22.909], [8.172, 0.864, 22.424], [1.115, 1.24, 20.386], [8.154, 6.423, 20.28], [6.413, 4.706, 22.906], [6.598, 10.098, 20.735], [9.912, 3.273, 24.433], [2.914, 0.83, 24.373], [8.166, 7.369, 24.007], [2.913, 3.271, 24.431], [5.587, 10.293, 16.139], [9.825, 10.2, 20.698], [1.166, 8.839, 22.609], [9.91, 6.081, 24.375], [2.917, 9.955, 22.906], [6.9, 9.098, 13.84], [5.568, 10.438, 14.184], [8.118, 0.075, 15.7], [4.385, 1.157, 16.887], [5.794, 5.172, 15.631], [3.727, 7.076, 12.678], [1.24, 7.998, 18.82], [2.767, 10.245, 17.07], [4.633, 6.209, 16.847], [0.991, 10.496, 18.785], [3.595, 1.985, 18.42], [2.218, 1.448, 14.602], [9.707, 8.686, 14.234], [4.789, 2.685, 15.891], [6.097, 3.587, 14.643], [7.561, 2.876, 15.812], [7.703, 7.851, 16.088], [0.801, 0.274, 16.812], [3.336, 5.171, 17.605], [6.155, 1.867, 17.785], [2.406, 4.988, 13.394], [1.034, 0.235, 14.79], [7.964, 1.47, 16.98], [6.244, 1.559, 13.844], [3.733, 0.673, 14.842], [3.568, 6.676, 15.265], [2.046, 2.171, 16.084], [8.186, 8.95, 15.042]]}, "run_times": ["melt and quench of 2 cells with the learned potential PET-MAD, 64 runs (172 atoms): 2,149 to 5,078 s each on 4 vCPUs (AMD EPYC, Intel Xeon).", "r²SCAN relaxation, 128 runs (172 atoms): 144 to 738 s each on 16 vCPUs (AMD EPYC, Intel Xeon).", "HSE06 single point, 4 runs (172 atoms): 580 to 1,245 s each on 16 vCPUs (AMD EPYC, Intel Xeon)."]}